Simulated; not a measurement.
{"formula": "SrAlGeH", "space_group": "P3m1", "property": "orbital make-up of the electronic states", "method": {"name": "r²SCAN, with Löwdin's projections of the states", "program": "our DFT code", "known_error": "In our tests on 61 crystals, our DFT code and VASP agreed within 0.05 eV on a centre and 1 point on a share nine times in ten, but another choice of orbitals often changes a share by 10 to 60% of itself, and typically moves a centre by 0.1 eV, or by 0.3 for an early metal's d and 0.7 for a metal's p."}, "notes": ["Our DFT code projects the states on free atoms' orbitals, made orthogonal by Löwdin's method, and our own script averages over energy, so counts and shares are approximate.", "A shell's centre is the mean energy of the middle 80% of its filled states, over all its element's atoms, and its marks are the means around their 10% and 90% points. Its count includes its share of the bonds, so a formally empty shell has one too.", "Energies are from the valence-band top, and states are counted down to −12 eV, or −17 for Al 3p, Ge 4s and Ge 4p. A shell may have gaps between its marks, so its centre is a mean and needn't be a level. Weight in a distant band can pull a mark far out, and the centre too.", "The shares of the highest filled and the lowest empty state are means over any states that are degenerate with them. Those within 0.3 eV can differ, since a flatter band nearby can outweigh that state.", "The rest of the states lies in shells that aren't named, such as most elements' outer s, or in no orbital, as between the atoms. Most metals' empty p shells aren't projected on, so their neighbours' counts and shares take in part of that weight.", "The empty d shell of Sr is projected on for the shares, and not for the counts.", "The d shell of Sr is wide enough to take in part of the neighbours' states, so its weight in the filled states can be too high."], "structure": {"cell": {"a": 4.24, "c": 4.99}, "sites": [["Sr", "1a", 0, 0, 0], ["Al", "1b", "1/3", "2/3", 0.4578], ["Ge", "1c", "2/3", "1/3", 0.5601], ["H", "1b", "1/3", "2/3", 0.1111]], "relaxed_in": "r²SCAN", "starting_structure": "a calculated one from the Materials Project"}, "values": {"filled_shells": {"Al 3p": {"electrons_per_atom": 2.1, "centre_eV": -3.75, "lower_mark_eV": -8.6, "upper_mark_eV": -1.1}, "Ge 4s": {"electrons_per_atom": 1.3, "centre_eV": -8.29, "lower_mark_eV": -9.5, "upper_mark_eV": -4.8}, "Ge 4p": {"electrons_per_atom": 3.7, "centre_eV": -1.78, "lower_mark_eV": -4.7, "upper_mark_eV": -0.6}, "H 1s": {"electrons_per_atom": 1.3, "centre_eV": -4.77, "lower_mark_eV": -6.5, "upper_mark_eV": -1.2}}, "shares_within_0.3_eV_of_the_valence_band_top_percent": {"Ge 4p": 62, "H 1s": 15, "Al 3p": 10, "Sr 4d": 8, "the rest": 5}, "shares_within_0.3_eV_of_the_conduction_band_bottom_percent": {"Sr 4d": 39, "Al 3p": 30, "Ge 4s": 9, "Ge 4p": 7, "H 1s": 1, "the rest": 14}, "shares_of_the_highest_filled_state_percent": {"Ge 4p": 60, "H 1s": 26, "Al 3p": 3, "Sr 4d": 2, "the rest": 8}, "shares_of_the_lowest_empty_state_percent": {"Sr 4d": 41, "Al 3p": 33, "Ge 4s": 7, "Ge 4p": 5, "H 1s": 2, "the rest": 12}}, "ground_state": {"method": "r²SCAN", "program": "our DFT code", "energy_above_hull_meV_per_atom": 0, "magnetic_order": "none"}, "notes_on_the_results": {"notes": ["The remaining notes are on the crystal's structure and ground state.", "At its size, the gap in r²SCAN is typically 20 to 40% too narrow, by our tests, and can be under half the real one."]}, "run_times": {"this_property": ["Our DFT code, r²SCAN single point with density of states, 2 runs (4 atoms, 245 k-points, 2,475-point k-mesh for the density of states): 10 to 13 s each on 4 vCPUs (AMD EPYC).", "Of these, the runs added for the analysis of the shells (methods run: r²SCAN) used 40 vCPU-seconds.", "Of these, the runs added for the analysis of the band edges (methods run: r²SCAN) used 52 vCPU-seconds.", "A calculation may also rest on runs that weren't added for it."]}}